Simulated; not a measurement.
{"formula": "Ba3Zn8Ga3", "space_group": "C2/m", "property": "orbital make-up of the electronic states", "method": {"name": "r²SCAN, with Löwdin's projections of the states", "program": "our DFT code", "known_error": "In our tests on 61 crystals, our DFT code and VASP agreed within 0.05 eV on a centre and 1 point on a share nine times in ten, but another choice of orbitals often changes a share by 10 to 60% of itself, and typically moves a centre by 0.1 eV, or by 0.3 for an early metal's d and 0.7 for a metal's p."}, "notes": ["Our DFT code projects the states on free atoms' orbitals, made orthogonal by Löwdin's method, and our own script averages over energy, so counts and shares are approximate.", "A shell's centre is the mean energy of the middle 80% of its filled states, over all its element's atoms, and its marks are the means around their 10% and 90% points. Its count includes its share of the bonds, so a formally empty shell has one too.", "In our tests against measurement (in arXiv:1505.05245 and arXiv:2007.11150), r²SCAN put the d states of Zn and Cd 1.6 to 3.2 eV too high.", "Energies are from the Fermi level, and states are counted down to −17 eV. A shell may have gaps between its marks, so its centre is a mean and needn't be a level. Weight in a distant band can pull a mark far out, and the centre too.", "Densities of states are of both spins, and are converged to about 5%, except beside narrow peaks and in dips. Those at the Fermi level are averaged over about 0.1 eV, so beside a steep edge they take in its tail.", "The rest of the states lies in shells that aren't named, such as most elements' outer s, or in no orbital, as between the atoms. Most metals' empty p shells aren't projected on, so their neighbours' counts and shares take in part of that weight.", "The empty d shell of Ba is projected on for the shares, and not for the counts.", "The d shell of Ba is wide enough to take in part of the neighbours' states, so its weight at the Fermi level can be too high.", "These states are calculated without spin–orbit coupling, which would split Ba 5p."], "values": {"filled_shells": {"Ba 5p": {"electrons_per_atom": 6.0, "centre_eV": -13.86, "lower_mark_eV": -14.7, "upper_mark_eV": -13.2}, "Zn 3d": {"electrons_per_atom": 10.0, "centre_eV": -7.54, "lower_mark_eV": -8.1, "upper_mark_eV": -7.1}, "Ga 4s": {"electrons_per_atom": 1.6, "centre_eV": -5.83, "lower_mark_eV": -8.6, "upper_mark_eV": -2.2}, "Ga 4p": {"electrons_per_atom": 3.1, "centre_eV": -2.2, "lower_mark_eV": -7.2, "upper_mark_eV": -0.4}}, "states_at_the_fermi_level_per_eV_per_atom": 0.39, "mean_states_per_eV_per_atom_in_ranges_from_the_fermi_level": {"−1.5 to 0 eV": 0.47, "−0.3 to 0 eV": 0.39, "0 to 0.3 eV": 0.4, "0 to 1.5 eV": 0.41}, "shares_at_the_fermi_level_percent": {"Ba 5d": 40, "Ga 4p": 25, "Ga 4s": 2, "Zn 3d": 1, "the rest": 32}, "states_at_the_fermi_level_per_eV_per_atom_of_its_element": {"Ba 5d": 0.74, "Zn 3d": 0.008, "Ga 4s": 0.028, "Ga 4p": 0.46}}, "structure": {"cell": {"a": 16.811, "b": 4.352, "c": 11.479, "beta": 131.29}, "sites": [["Ba", "2a", 0, 0, 0], ["Ba", "4i", 0.2933, 0, 0.2932], ["Zn", "4i", 0.1048, 0, 0.3996], ["Zn", "4i", 0.1122, 0, 0.8213], ["Zn", "4i", 0.3098, 0, 0.6021], ["Zn", "4i", 0.4989, 0, 0.2828], ["Ga", "2c", 0, 0, 0.5], ["Ga", "4i", 0.3193, 0, 1.0014]], "relaxed_in": "r²SCAN", "starting_structure": "a calculated one from the Alexandria database"}, "ground_state": {"method": "r²SCAN", "program": "our DFT code", "energy_above_hull_meV_per_atom": 91, "magnetic_order": "none"}, "notes_on_the_results": {"notes": ["Within 1.5 eV of the Fermi level the density of states, per eV and atom and averaged over about 0.1 eV, is highest (0.61) at −0.85 eV. It stays above half of that from −1.68 to +0.68 eV, which reaches beyond those 1.5 eV. Within 1.5 eV of the Fermi level it is lowest (0.28) at +0.80 eV."]}, "run_times": {"this_property": ["Our DFT code, r²SCAN single point with density of states, 2 runs (14 atoms, 9×9×9 k-mesh, 16×16×16 k-mesh for the density of states): 7.3 to 8.6 min each on 16 vCPUs (AMD EPYC).", "Of these, the runs added for the analysis of the shells (methods run: r²SCAN) used 2.0 vCPU-hours.", "Of these, the runs added for the analysis of the Fermi level (methods run: r²SCAN) used 2.3 vCPU-hours.", "A calculation may also rest on runs that weren't added for it."]}}